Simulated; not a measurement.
{"formula": "Ta2WO6", "space_group": "P4_2/mnm", "property": "electric field gradients and quadrupole couplings", "method": {"name": "r²SCAN+U (U = 3 eV on W)", "program": "dft", "known_error": "In our tests on 74 crystals, none a known magnet or with a U, 83 quadrupole couplings lay typically 10% from the measured ones, but small ones can be far off, and in four salts with nearly degenerate d orbitals Fe's Mössbauer splittings were mostly 1.6 to 3 times too large."}, "notes": ["The gradients are for atoms at rest. Vzz is the tensor's principal value of largest size. A coupling is the size of eQVzz/h, for the isotope's tabulated quadrupole moment Q (Stone, IAEA, INDC(NDS)-0833, 2021). A site's number counts its element's sites in the structure's order.", "Spin–orbit coupling is left out, which can move the gradients at and beside Ta and W. In our tests it moved some heavy elements' by next to nothing, and Bi's in Bi₂Se₃ by over half.", "We haven't compared a gradient at W with measurement, so the known error doesn't cover it.", "The gradients are those of the magnetic state, whose order, uneven filling of the orbitals or slight distortion can give a site a gradient or an asymmetry that the structure's symmetry forbids. Where it makes a site's atoms differ, the largest is given. An NQR line leaves out the hyperfine field of that order, which would split it.", "The remaining notes are on the crystal's structure and ground state.", "The gap in r²SCAN+U may be too narrow, but a U on Mo or W can also open a gap in a crystal that is really a metal.", "The magnetic orders were compared without spin–orbit coupling, which is strong on W, and can change which is lowest.", "r²SCAN+U can choose the wrong magnetic order, or give one to a crystal that really has none."], "caution": "Some of these results are doubtful; see the notes after them.", "structure": {"cell": {"a": 4.942, "c": 8.745}, "sites": [["Ta", "4e", 0, 0, 0.3221], ["W", "2a", 0, 0, 0], ["O", "4f", 0.3119, 0.3119, 0], ["O", "8j", 0.2835, 0.2835, 0.3264]], "relaxed_in": "r²SCAN+U (U = 3 eV on W)", "starting_structure": "a guess, made by putting other elements into a known structure and scaling its cell"}, "values": {"sites": {"Ta": {"Vzz_1e21_V_per_m2": 6.41, "asymmetry": 0.37, "isotope": "181Ta", "quadrupole_coupling_size_MHz": 491, "highest_NQR_line_MHz": 104}, "W": {"Vzz_1e21_V_per_m2": 16.0, "asymmetry": 0.14}, "O1": {"Vzz_1e21_V_per_m2": 4.0, "asymmetry": 0.55, "Vzz_axis": "at right angles to c (towards a neighbouring W)", "isotope": "17O", "quadrupole_coupling_size_MHz": 2.47, "highest_NQR_line_MHz": 0.705}, "O2": {"Vzz_1e21_V_per_m2": -3.34, "asymmetry": 0.93, "Vzz_axis": "at right angles to c", "isotope": "17O", "quadrupole_coupling_size_MHz": 2.07, "highest_NQR_line_MHz": 0.553}}}, "ground_state": {"method": "r²SCAN+U", "program": "dft", "energy_above_hull_meV_per_atom": 150, "magnetic_order": "antiferromagnetic"}, "notes_on_the_results": {"notes": ["By Löwdin's projections, O1's p orbital along the axis of Vzz holds 1.61 electrons, and the two across it 1.69 each on average; O2's p orbital along the axis of Vzz holds 1.71 electrons, and the two across it 1.63 each on average. These counts move charge from anions to cations, so they compare only between sites with like neighbours, and to about 0.03 electron. In our tests an imbalance of under 0.2 electron followed the gradient poorly.", "Where the asymmetry is near 1, Vzz's sign and axis say little.", "The remaining notes are on the crystal's structure and ground state.", "The lowest calculated mixture of competing phases rests on the fitted energy of W, with which that metal's compounds are usually off by 0.1 eV for each of its atoms, and seldom by over 0.3. Alloys and other metal-rich compounds of W are left out in r²SCAN+U, and one of them might lower the mixture.", "The electrons with a U may settle in several states, and this is the lowest that a search found in this cell."]}, "run_times": {"this_property": ["r²SCAN+U single point with electric field gradients (18 atoms, 192 k-points, spin-polarised): 22 s on 16 vCPUs (AMD EPYC).", "r²SCAN+U single point (18 atoms, 192 k-points, spin-polarised): 25 s on 16 vCPUs (AMD EPYC).", "Together these used 13 vCPU-minutes."]}}